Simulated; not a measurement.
{"material": "amorphous Si₃₇Te₆₃", "family": "selector and phase-change alloys", "design": {"base": "Te", "second": "Si", "second_percent": 37, "third": null, "third_percent": 0, "fourth": null, "fourth_percent": 0}, "nominal_atomic_percent": {"Si": 37.0, "Te": 63.0}, "method": "One cell of this glass, which learned potentials quenched from the melt and DFT then relaxed. One cell's values scatter about the glass's. The melts were cooled under a load, which was chosen to bring six trial glasses near their measured densities. So fast a quench leaves more disorder than a real glass has, and the composition may really crystallise or unmix. VASP then calculated the cells in r²SCAN+rVV10 at one k-point, without spin. A cell counts as relaxed if no force is over 0.15 eV/Å. A learned potential proposes how the ions follow a strain or a field, and directions in which it slides are pinned. That can leave one cell's modulus a fifth too high. The moduli are Voigt's averages, an upper bound. Neighbours are counted within 0.4 Å of the sum of their covalent radii but not across four-membered rings, and their means are over the atoms. The mean bond length averages each kind of bond's median. The formation energy is from the elements' crystals and molecules, whose runs had their own cutoff and k-meshes, with no correction. The electrons' responses are plain r²SCAN's. The spectrum is of independent electrons on a finer mesh, with the empty bands raised by HSE06's shift. Tauc's line is fitted where α is 100,000 to 400,000 per cm. The index is at 1550 nm, from that spectrum alone. The index leaves out the defects' absorption, below the Tauc gap or under 0.25 eV in r²SCAN. A nearly gapless cell's index can be a fifth from the others'.", "check_against_measurements": {"summary": "Against measurements on chalcogenide films and glasses, this method's mean error, and its root-mean-square error in a change, were: density 3% low and 4% (32 cases, and 1 with no value); Young's modulus 14% low and 20% (32 cases); index 7% high and 11% (18 cases); dielectric constant κ 4% high and 24% (8 cases, and 2 with no value); Tauc gap 22% low and 29% (27 cases). Over amorphous materials of all sorts, they were 1% high and 2% for 50 bond lengths, and 1% high and 13% for 53 coordination numbers. Between like materials the Tauc gap did no better than predicting no change. There were too few cases to judge dielectric constant κ. No formation energy or thermal conductivity was compared.", "properties": {"density": {"bar": "met", "least_change_taken_as_resolved": "10%"}, "Young's modulus": {"bar": "missed, with an error in a change of 20%, against a bar of 13% and 44% for predicting no change", "least_change_taken_as_resolved": "22%"}, "refractive index": {"bar": "missed, with an error in a change of 11%, against a bar of 3.5% and 22% for predicting no change", "least_change_taken_as_resolved": "13%"}, "mean bond length": {"bar": "missed, with an error in a change of 2.7% among films, against a bar of 2% and 22% for predicting no change", "least_change_taken_as_resolved": "4%"}, "mean coordination number": {"bar": "missed, with an error in a change of 13% (15% among films), against a bar of 10% and 69% for predicting no change", "least_change_taken_as_resolved": "17%"}}, "failed": {"Tauc gap, between like materials": "an error in a change of 29%, against a bar of 9% and 24% for predicting no change"}}, "atoms_in_the_cell": {"Si": 37, "Te": 63}, "density_g_per_cm3": 4.279, "youngs_modulus_gpa": 18.782, "mean_coordination": 2.78, "mean_bond_length_angstrom": 2.532, "formation_energy_ev_per_atom": 0.015, "static_dielectric_constant": 11.476, "refractive_index": 2.958, "tauc_gap_ev": 1.192, "bulk_modulus_gpa": 12.9, "shear_modulus_gpa": 7.469, "electronic_dielectric_constant": 8.186, "hse06_gap_between_levels_at_gamma_ev": 1.245, "failures": [], "structure_from_the_learned_potential": {"cubic_cell_side_angstrom": 15.211, "positions_angstrom": {"Si": [[1.62, 5.945, 0.663], [14.144, 6.661, 7.059], [5.259, 9.06, 5.534], [10.723, 0.825, 4.361], [12.197, 0.376, 12.59], [0.08, 14.438, 11.832], [6.995, 7.165, 7.803], [14.011, 13.923, 9.938], [7.166, 10.772, 14.351], [8.321, 10.816, 9.704], [15.016, 13.743, 6.259], [7.703, 3.918, 5.07], [7.839, 2.053, 1.85], [14.699, 4.944, 0.525], [6.456, 5.676, 5.994], [0.373, 4.77, 4.558], [13.112, 2.561, 12.699], [5.609, 9.149, 13.808], [2.787, 12.334, 4.357], [0.018, 8.35, 14.397], [6.17, 2.294, 10.026], [8.18, 9.281, 7.79], [6.369, 11.271, 10.92], [9.276, 10.003, 13.766], [12.415, 12.293, 3.887], [9.254, 13.821, 2.545], [10.043, 2.589, 14.379], [9.4, 11.58, 1.95], [10.982, 7.267, 8.894], [8.149, 5.823, 9.394], [0.375, 10.909, 11.573], [2.077, 8.364, 13.299], [9.905, 2.462, 2.867], [0.949, 12.999, 2.972], [6.751, 14.078, 8.726], [0.928, 1.38, 11.38], [5.948, 2.374, 7.684]], "Te": [[12.188, 1.766, 5.964], [3.28, 4.785, 2.17], [1.691, 8.883, 10.861], [2.399, 0.795, 9.419], [10.703, 9.275, 7.382], [5.716, 8.871, 11.322], [14.368, 11.225, 2.724], [10.865, 11.437, 15.117], [12.714, 12.668, 6.355], [4.61, 8.169, 7.839], [14.808, 2.539, 14.719], [4.224, 13.339, 1.144], [11.647, 2.841, 1.107], [2.361, 2.195, 13.252], [10.045, 5.156, 7.846], [6.593, 12.776, 12.957], [1.986, 12.824, 11.965], [4.511, 1.069, 11.516], [0.842, 8.177, 1.572], [4.87, 12.549, 9.391], [5.235, 0.031, 7.025], [5.969, 7.137, 4.019], [13.763, 14.054, 13.8], [1.835, 12.307, 6.702], [8.798, 14.465, 4.913], [14.861, 0.306, 8.081], [11.697, 14.839, 10.247], [14.116, 10.45, 13.616], [7.746, 3.446, 14.948], [9.97, 0.171, 13.692], [8.376, 2.416, 6.998], [3.022, 6.068, 13.727], [3.55, 9.958, 3.857], [4.528, 14.1, 3.779], [14.46, 3.123, 10.655], [11.085, 4.054, 12.601], [3.43, 10.101, 14.562], [14.885, 4.225, 6.903], [1.565, 13.915, 0.711], [13.555, 5.263, 3.065], [13.626, 6.446, 13.979], [7.017, 10.839, 1.675], [9.662, 4.765, 3.809], [6.42, 6.957, 14.734], [12.503, 7.134, 5.242], [6.809, 4.477, 11.083], [4.478, 4.249, 6.851], [7.538, 14.874, 1.052], [11.8, 14.452, 2.465], [15.168, 15.034, 4.119], [9.211, 7.659, 14.756], [0.915, 8.176, 6.791], [14.116, 11.427, 9.534], [6.077, 2.649, 3.558], [9.46, 7.356, 10.897], [10.207, 10.781, 11.488], [7.104, 10.717, 5.956], [2.064, 6.668, 4.723], [7.911, 0.493, 10.287], [8.935, 12.83, 8.268], [1.605, 2.898, 3.358], [13.426, 7.112, 9.472], [10.616, 10.522, 3.879]]}}, "structure_relaxed_by_dft": {"cubic_cell_side_angstrom": 15.215, "positions_angstrom": {"Si": [[1.766, 5.854, 0.596], [14.194, 6.478, 7.039], [5.24, 9.127, 5.598], [10.73, 0.924, 4.362], [12.139, 0.361, 12.62], [0.049, 14.423, 11.889], [6.956, 7.189, 7.929], [13.99, 13.903, 9.987], [7.146, 10.768, 14.362], [8.251, 10.861, 9.764], [14.983, 13.802, 6.292], [7.706, 4.018, 5.112], [7.814, 2.078, 1.88], [14.862, 4.854, 0.533], [6.484, 5.781, 6.056], [0.512, 4.694, 4.403], [13.06, 2.537, 12.721], [5.625, 9.127, 13.79], [2.791, 12.408, 4.381], [0.048, 8.286, 14.403], [6.197, 2.409, 10.103], [8.132, 9.311, 7.902], [6.309, 11.328, 10.961], [9.248, 10.017, 13.744], [12.387, 12.345, 3.899], [9.224, 13.831, 2.592], [9.919, 2.565, 14.325], [9.392, 11.598, 1.956], [11.044, 7.378, 8.819], [8.221, 5.737, 9.346], [0.34, 10.882, 11.597], [2.078, 8.341, 13.26], [9.898, 2.52, 2.831], [0.938, 13.069, 3.024], [6.712, 14.143, 8.765], [0.914, 1.334, 11.391], [6.0, 2.475, 7.755]], "Te": [[12.223, 1.941, 5.897], [3.52, 4.698, 1.997], [1.712, 8.915, 10.841], [2.359, 0.74, 9.402], [10.634, 9.479, 7.473], [5.708, 8.892, 11.31], [14.371, 11.264, 2.796], [10.791, 11.525, 15.082], [12.673, 12.731, 6.367], [4.542, 8.17, 7.856], [14.822, 2.477, 14.724], [4.196, 13.019, 1.288], [11.551, 2.932, 1.002], [2.418, 2.146, 13.225], [10.195, 5.375, 7.542], [6.489, 12.792, 13.036], [1.94, 12.797, 12.047], [4.528, 1.058, 11.49], [0.94, 8.081, 1.551], [4.809, 12.642, 9.451], [5.233, 0.148, 7.067], [6.003, 7.225, 4.061], [13.717, 14.053, 13.84], [1.798, 12.362, 6.717], [8.816, 14.529, 4.952], [14.787, 0.331, 8.142], [11.645, 14.727, 10.301], [14.092, 10.358, 13.635], [7.589, 3.361, 14.912], [9.907, 0.115, 13.72], [8.435, 2.533, 7.046], [3.004, 6.025, 13.566], [3.558, 10.021, 3.9], [4.603, 14.098, 3.797], [14.411, 3.051, 10.672], [11.015, 4.009, 12.537], [3.44, 10.019, 14.595], [0.0, 4.136, 6.827], [1.645, 13.978, 0.788], [13.707, 5.108, 2.869], [13.682, 6.353, 14.041], [7.035, 10.749, 1.679], [9.554, 4.85, 3.669], [6.483, 6.927, 14.664], [12.254, 6.549, 5.541], [6.862, 4.558, 11.191], [4.505, 4.302, 6.855], [7.511, 14.892, 1.107], [11.752, 14.481, 2.454], [15.151, 15.117, 4.16], [9.243, 7.688, 14.751], [0.704, 8.194, 6.333], [14.125, 11.416, 9.543], [6.093, 2.665, 3.635], [9.548, 7.282, 10.858], [10.159, 10.823, 11.479], [7.079, 10.779, 6.065], [2.205, 6.583, 4.621], [7.903, 0.547, 10.304], [8.892, 12.862, 8.315], [1.869, 2.851, 3.26], [13.501, 7.131, 9.413], [10.616, 10.541, 3.884]]}}, "run_times": ["melt and quench on a learned NEP in LAMMPS, and an anneal on PET-MAD-S 1.6, 6 runs (100 atoms): 1,344 to 1,421 s each on 4 vCPUs (AMD EPYC).", "r²SCAN+rVV10 relaxation in VASP, 6 runs (100 atoms): 491 to 1,530 s each on 16 vCPUs (AMD EPYC, Intel Xeon).", "r²SCAN response to a field in VASP, 3 runs (100 atoms): 1,683 to 3,640 s each on 16 vCPUs (AMD EPYC, Intel Xeon).", "r²SCAN+rVV10 force constants in VASP, 3 runs (100 atoms): 567 to 1,135 s each on 16 vCPUs (AMD EPYC, Intel Xeon).", "r²SCAN+rVV10 elastic constants in VASP, 6 runs (100 atoms): 913 to 1,885 s each on 16 vCPUs (AMD EPYC, Intel Xeon).", "HSE06 levels in VASP, 4 runs (100 atoms): 174 to 1,545 s each on 16 vCPUs (AMD EPYC, Intel Xeon).", "r²SCAN optical spectrum in VASP, 4 runs (100 atoms): 487 to 1,063 s each on 16 vCPUs (AMD EPYC).", "r²SCAN response to a field in VASP, with no result: 118 s on 16 vCPUs (AMD EPYC)."]}